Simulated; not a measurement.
{"material": "Fm-3m ErSb(100) on Fd-3m LuRh₂(110)", "family": "joints between two conductors", "design": {"substrate": "LuRh2", "film": "ErSb", "fit": 1}, "method": "One abrupt interface between two stoichiometric slabs in vacuum, at 0 K, with the film strained to the substrate. Indices are on the axes of each space group's standard setting. Each crystal was relaxed beforehand in r²SCAN+rVV10 in VASP. The learned potential PET-MAD ranked its faces and endings, and with D3 chose the arrangement, and but for magnetic metals and some other magnets set the film's thinning and inner displacements and each slab's far face, which DFT holds as they are. r²SCAN+rVV10 in our DFT code (PAW, 480 eV, dipole correction) relaxed up to 6 Å on each side of the interface, and the same atoms of each slab alone, for up to three pairs of endings. The values are those of the pair with the highest work of separation less the cost of its two cuts, which is the potential's less what the bare slabs gain in DFT.", "check_against_measurements": {"summary": "The works were compared with published values for 30 pairs. The 6 pairs of solid elements, whose values rest on estimated surface energies, were 0.27 J/m² off (root mean square), but the 24 of a metal on a carbide, nitride or boride, mostly measured as liquid drops and then raised by 28% (the median by which the solid metals' calculated surface energies exceed their liquids' measured surface tensions), were 1.3 J/m² too high on average, and their differences hardly beat predicting none (1.15 against 1.26 J/m²). The work functions of 41 faces, nearly all of elements, were 0.31 eV off, and 0.11 eV too low on average. Works between other compounds, and the distance, are unchecked. About a fifth of the library was added after this comparison: most of its magnets, ordered alloys and semimetals, every crystal of over 24 atoms, and those with Pr, Nd or a noble gas.", "properties": {"work of separation": {"bar": "missed, with an error in a change of 1.18 J/m², against a bar of 0.45 and 1.44 for predicting no change", "least_change_taken_as_resolved": "1.45 J/m²"}, "contact potential": {"bar": "missed, with an error in a change of 0.41 eV, against a bar of 0.30 and 0.82 for predicting no change", "least_change_taken_as_resolved": "0.45 eV"}}}, "known_limit": "Where our DFT code holds a lanthanide's 4f shell in the core, it uses pslibrary's PAW files with an added f projector. That projector was set by agreement with VASP, so a repeat in VASP isn't wholly independent.", "warnings": ["The 4f electrons of Er and Lu are held in the core, as for a trivalent atom, by pslibrary's PAW files with an added f projector that was set by agreement with VASP.", "Nothing tests how far the two crystals would react in time, or whether this interface could be grown. Other faces, endings or oxygen contents can give very different values."], "caution": "Some of these results are doubtful; see the notes after them.", "substrate": {"formula": "LuRh2", "space_group": "Fd-3m", "lattice_lengths_A": [7.389, 7.389, 7.389], "face": "(110)", "cells_in_the_ending": 1, "outer_planes_before_relaxing": "Rh₂, Lu₂Rh₂ at 1.3 Å, Rh₂ at 2.6 Å", "on_the_relaxed_bare_face": "each element's outermost atom lies at a depth of 0.0 Å for Rh and 1.0 Å for Lu", "bare_work_function_eV": 4.35}, "film": {"formula": "ErSb", "space_group": "Fm-3m", "lattice_lengths_A": [6.12, 6.12, 6.12], "face": "(100)", "cells_in_the_ending": 1, "outer_planes_before_relaxing": "ErSb, ErSb at 3.1 Å", "on_the_relaxed_bare_face": "each element's outermost atom lies at a depth of 0.0 Å for Sb and 0.2 Å for Er", "note": "The lattice lengths are the unstrained crystal's, and the bare levels the strained film's.", "bare_work_function_eV": 4.08}, "fit": "6 cells of ErSb(100) on 3 of LuRh₂(110), with [011] along [1-1-2], in 115.8 Å² and 138 atoms; the film is strained by +4.6% and −1.4% in the plane and −0.2% along its normal", "values": {"work_of_separation_J_per_m2": 2.52, "shortest_distance_across_A": 2.48, "contact_potential_eV": -0.27}, "standard_errors": {}, "definitions": {"work_of_separation_J_per_m2": "The energy to part the interface into two relaxed slabs, with the film still strained.", "shortest_distance_across_A": "The shortest distance between an atom of the substrate and one of the film.", "contact_potential_eV": "The film's work function less the substrate's, on the bare faces that join."}, "search": ["the learned potential PET-MAD, with D3's dispersion, relaxed 30 placings of 3 pairs of endings, and has a work of separation of 2.57 J/m² for this one", "LuRh₂ ends, before relaxing and in one cell of its face, in Rh₂, Lu₂Rh₂ at 1.3 Å, Rh₂ at 2.6 Å", "ErSb ends, before relaxing and in one cell of its face, in ErSb, ErSb at 3.1 Å", "the potential has no spin, and was given Y in place of Er"], "other_endings": ["in the same DFT with LuRh₂ ending in Rh, Lu₂Rh₂ at 1.3 Å, Rh₂ at 2.6 Å (the cut goes through a plane of Rh₂, and leaves it partly filled, with Rh), which ranks 0.32 J/m² behind: contact potential −0.08 eV and work of separation 2.15 J/m², with a bare work function of 4.15 eV for LuRh₂ and Er–Rh nearest across (its joined cell's furthest atom, of Rh, moved 0.91 Å)", "in the same DFT with LuRh₂ ending in Lu₂Rh₂, Rh₂ at 1.3 Å, Lu₂Rh₂ at 2.6 Å, which ranks 0.68 J/m² behind: contact potential +0.27 eV and work of separation 1.85 J/m², with a bare work function of 3.81 eV for LuRh₂ and Sb–Rh nearest across (its joined cell's furthest atom, of Rh, moved 0.47 Å)"], "bonding": "shortest distance across 2.48 Å (Er–Rh, the film's atom first); contacts within 1.17 times their covalent radii and 0.7 Å of both atoms' shortest: Er–Rh 11.2 per nm² at 2.48–3.19 Å, Sb–Rh 13.8 per nm² at 2.67–3.19 Å, Sb–Lu 5.2 per nm² at 3.11–3.29 Å", "structure": {"cell_A": [[5.225, 7.389, 0.0], [-10.45, 7.389, 0.0], [0.0, 0.0, 35.84]], "symbols": "Lu Lu Rh Rh Rh Rh Lu Lu Rh Rh Rh Rh Lu Lu Rh Rh Rh Rh Lu Lu Rh Rh Rh Rh Lu Lu Rh Rh Rh Rh Lu Lu Rh Rh Rh Rh Lu Lu Rh Rh Rh Rh Lu Lu Rh Rh Rh Rh Lu Lu Rh Rh Rh Rh Lu Lu Rh Rh Rh Rh Lu Lu Rh Rh Rh Rh Lu Lu Rh Rh Rh Rh Lu Lu Rh Rh Rh Rh Lu Lu Rh Rh Rh Rh Lu Lu Rh Rh Rh Rh Er Sb Er Sb Er Sb Er Sb Er Sb Er Sb Er Sb Er Sb Er Sb Er Sb Er Sb Er Sb Er Sb Er Sb Er Sb Er Sb Er Sb Er Sb Er Sb Er Sb Er Sb Er Sb Er Sb Er Sb", "substrate_atoms": 90, "positions_from_the_learned_potential_A": [[-5.22, 9.36, 6.58], [-2.61, 7.25, 6.58], [-1.3, 12.0, 6.61], [-3.91, 12.01, 6.62], [-2.61, 10.08, 7.61], [-5.23, 13.94, 7.61], [-2.61, 12.89, 9.09], [-5.23, 11.12, 9.09], [-3.91, 8.31, 9.05], [-1.3, 8.32, 9.05], [-5.22, 13.83, 10.26], [-2.61, 10.19, 10.26], [-5.23, 9.24, 11.62], [-2.61, 7.39, 11.62], [-1.31, 12.01, 11.62], [-3.92, 12.01, 11.62], [-2.63, 10.12, 12.92], [-5.23, 13.93, 12.86], [-2.56, 12.89, 14.21], [-5.2, 11.23, 14.09], [-3.92, 8.28, 14.28], [-1.32, 8.27, 14.26], [-5.13, 13.91, 15.46], [-2.46, 10.26, 15.56], [-5.26, 9.52, 16.5], [-2.73, 7.07, 16.8], [-1.37, 11.86, 17.63], [-3.85, 12.07, 16.77], [-3.1, 9.42, 18.03], [-4.9, 14.23, 18.09], [0.0, 1.97, 6.58], [-7.84, 7.25, 6.58], [-6.53, 12.0, 6.61], [1.31, 4.62, 6.62], [-7.84, 10.08, 7.61], [-0.0, 6.55, 7.61], [2.61, 5.5, 9.09], [-0.0, 3.73, 9.09], [-9.14, 8.31, 9.05], [-6.53, 8.32, 9.05], [0.0, 6.44, 10.26], [-7.84, 10.19, 10.26], [0.0, 1.85, 11.62], [-7.84, 7.39, 11.62], [-6.53, 12.01, 11.62], [1.31, 4.62, 11.62], [-7.8, 10.16, 12.87], [-0.02, 6.48, 12.88], [2.6, 5.57, 14.23], [-0.01, 3.71, 14.22], [-9.16, 8.41, 14.19], [-6.54, 8.3, 14.17], [-0.02, 6.39, 15.53], [-7.83, 10.26, 15.47], [0.02, 2.01, 16.9], [-7.8, 7.42, 16.69], [-6.47, 12.18, 16.71], [1.32, 4.59, 16.92], [-7.52, 10.16, 18.12], [-0.07, 6.47, 18.15], [0.0, 9.36, 6.58], [2.61, 7.25, 6.58], [-1.3, 4.61, 6.61], [-3.91, 4.62, 6.62], [-2.61, 2.69, 7.61], [-5.23, 6.55, 7.61], [-2.61, 5.5, 9.09], [-5.23, 3.73, 9.09], [1.31, 8.31, 9.05], [-1.3, 0.93, 9.05], [-5.22, 6.44, 10.26], [-2.61, 2.8, 10.26], [0.0, 9.24, 11.62], [2.61, 7.39, 11.62], [-1.31, 4.62, 11.62], [-3.92, 4.62, 11.62], [-2.63, 2.72, 12.88], [-5.2, 6.49, 12.88], [-2.65, 5.47, 14.17], [-0.01, 11.02, 14.31], [1.29, 8.26, 14.25], [-1.32, 0.95, 14.27], [-5.32, 6.25, 15.49], [-2.73, 2.76, 15.51], [-0.18, 9.19, 16.97], [2.65, 7.26, 16.91], [-1.36, 4.51, 16.75], [-4.02, 4.53, 16.96], [-2.7, 2.38, 18.09], [-5.37, 7.33, 17.92], [-5.43, 9.61, 29.01], [-8.48, 9.0, 29.26], [-8.48, 9.0, 26.1], [-5.43, 9.62, 26.03], [-5.43, 9.62, 22.94], [-8.48, 9.0, 23.05], [-8.56, 8.83, 20.05], [-5.38, 9.43, 19.72], [-1.95, 7.15, 29.01], [-4.99, 6.54, 29.26], [-4.99, 6.54, 26.1], [-1.95, 7.15, 26.03], [-1.93, 7.16, 22.97], [-5.01, 6.55, 23.13], [-4.89, 6.41, 20.21], [-1.95, 7.44, 19.78], [1.54, 4.69, 29.01], [-1.51, 4.07, 29.26], [-1.51, 4.07, 26.1], [1.54, 4.69, 26.03], [1.53, 4.69, 22.87], [-1.51, 4.09, 22.89], [-1.52, 4.31, 19.72], [1.51, 4.69, 19.61], [-8.04, 5.92, 29.01], [-5.87, 12.69, 29.26], [-5.86, 12.69, 26.1], [-8.04, 5.92, 26.03], [-8.07, 5.92, 22.94], [-5.88, 12.69, 22.9], [-5.92, 12.43, 19.75], [-8.01, 5.89, 19.53], [-4.56, 3.46, 29.01], [-2.38, 10.23, 29.26], [-2.38, 10.23, 26.1], [-4.56, 3.46, 26.03], [-4.53, 3.47, 22.97], [-2.38, 10.25, 23.14], [-2.27, 10.44, 20.22], [-4.59, 3.51, 19.57], [-1.08, 0.99, 29.01], [1.1, 7.77, 29.26], [1.1, 7.77, 26.1], [-1.07, 1.0, 26.03], [-1.07, 1.0, 22.95], [1.11, 7.78, 23.08], [1.13, 7.87, 20.1], [-1.12, 0.99, 19.75]], "relaxed_positions_A": [[-5.22, 9.36, 6.58], [-2.61, 7.25, 6.58], [-1.3, 12.0, 6.61], [-3.91, 12.01, 6.62], [-2.61, 10.08, 7.61], [-5.23, 13.94, 7.61], [-2.61, 12.89, 9.09], [-5.23, 11.12, 9.09], [-3.91, 8.31, 9.05], [-1.3, 8.32, 9.05], [-5.22, 13.83, 10.26], [-2.61, 10.19, 10.26], [-5.23, 9.24, 11.62], [-2.61, 7.39, 11.62], [-1.31, 12.01, 11.62], [-3.92, 12.01, 11.62], [-2.63, 10.12, 12.89], [-5.21, 13.93, 12.85], [-2.57, 12.92, 14.28], [-5.18, 11.22, 14.1], [-3.91, 8.3, 14.25], [-1.31, 8.27, 14.24], [-5.13, 13.88, 15.42], [-2.45, 10.26, 15.5], [-5.25, 9.56, 16.56], [-2.62, 7.11, 16.71], [-1.32, 11.95, 17.73], [-3.8, 12.09, 16.82], [-3.05, 9.44, 17.99], [-4.91, 14.23, 18.04], [0.0, 1.97, 6.58], [-7.84, 7.25, 6.58], [-6.53, 12.0, 6.61], [1.31, 4.62, 6.62], [-7.84, 10.08, 7.61], [-0.0, 6.55, 7.61], [2.61, 5.5, 9.09], [-0.0, 3.73, 9.09], [-9.14, 8.31, 9.05], [-6.53, 8.32, 9.05], [0.0, 6.44, 10.26], [-7.84, 10.19, 10.26], [0.0, 1.85, 11.62], [-7.84, 7.39, 11.62], [-6.53, 12.01, 11.62], [1.31, 4.62, 11.62], [-7.8, 10.14, 12.87], [-0.02, 6.49, 12.86], [2.6, 5.57, 14.22], [0.01, 3.69, 14.21], [-9.14, 8.38, 14.23], [-6.53, 8.32, 14.23], [0.01, 6.38, 15.47], [-7.84, 10.26, 15.47], [0.03, 2.0, 16.9], [-7.67, 7.38, 16.87], [-6.47, 12.17, 16.71], [1.32, 4.61, 16.89], [-7.55, 10.19, 18.13], [-0.1, 6.49, 18.12], [0.0, 9.36, 6.58], [2.61, 7.25, 6.58], [-1.3, 4.61, 6.61], [-3.91, 4.62, 6.62], [-2.61, 2.69, 7.61], [-5.23, 6.55, 7.61], [-2.61, 5.5, 9.09], [-5.23, 3.73, 9.09], [1.31, 8.31, 9.05], [-1.3, 0.93, 9.05], [-5.22, 6.44, 10.26], [-2.61, 2.8, 10.26], [0.0, 9.24, 11.62], [2.61, 7.39, 11.62], [-1.31, 4.62, 11.62], [-3.92, 4.62, 11.62], [-2.63, 2.71, 12.86], [-5.2, 6.52, 12.85], [-2.65, 5.45, 14.14], [-0.01, 11.03, 14.32], [1.3, 8.27, 14.24], [-1.31, 0.93, 14.27], [-5.32, 6.27, 15.43], [-2.68, 2.78, 15.44], [-0.17, 9.24, 17.0], [2.66, 7.26, 16.92], [-1.35, 4.51, 16.72], [-4.03, 4.51, 16.91], [-2.74, 2.4, 18.05], [-5.04, 7.29, 17.85], [-5.48, 9.6, 28.91], [-8.52, 8.98, 29.16], [-8.52, 8.98, 26.0], [-5.48, 9.6, 25.92], [-5.47, 9.58, 22.87], [-8.53, 8.99, 22.98], [-8.65, 8.85, 20.02], [-5.45, 9.34, 19.67], [-1.99, 7.14, 28.91], [-5.04, 6.52, 29.16], [-5.04, 6.52, 26.0], [-1.99, 7.14, 25.92], [-1.99, 7.16, 22.88], [-5.04, 6.52, 23.05], [-5.11, 6.33, 20.14], [-2.04, 7.42, 19.74], [1.49, 4.67, 28.91], [-1.56, 4.06, 29.16], [-1.55, 4.06, 26.0], [1.49, 4.68, 25.92], [1.49, 4.67, 22.85], [-1.55, 4.08, 22.81], [-1.58, 4.33, 19.65], [1.47, 4.68, 19.58], [-8.09, 5.9, 28.91], [-5.91, 12.68, 29.16], [-5.91, 12.68, 26.0], [-8.09, 5.91, 25.92], [-8.11, 5.9, 22.89], [-5.92, 12.66, 22.82], [-5.93, 12.37, 19.68], [-8.14, 5.88, 19.65], [-4.61, 3.44, 28.91], [-2.43, 10.22, 29.16], [-2.43, 10.22, 26.0], [-4.6, 3.45, 25.92], [-4.58, 3.46, 22.91], [-2.43, 10.23, 23.05], [-2.31, 10.44, 20.15], [-4.61, 3.48, 19.62], [-1.12, 0.98, 28.91], [1.05, 7.75, 29.16], [1.06, 7.75, 26.0], [-1.12, 0.98, 25.92], [-1.12, 0.98, 22.87], [1.07, 7.76, 22.99], [1.08, 7.85, 20.04], [-1.17, 0.97, 19.69]], "largest_force_eV_per_A": 0.049}, "notes_on_the_results": {"warnings": ["ErSb has few states at its Fermi level, which its faces, strain or doping can therefore move, and it's calculated without spin–orbit coupling."]}, "run_times": ["structure search with the learned potential PET-MAD and D3 (138 atoms): 268 s on 16 vCPUs (AMD EPYC).", "r²SCAN+rVV10 relaxation of a slab in our DFT code, 6 runs (90 to 138 atoms): 344 to 5,132 s each on 16 vCPUs (AMD EPYC, Intel Xeon).", "r²SCAN+rVV10 single point of a slab in our DFT code, 4 runs (90 to 138 atoms): 877 to 4,658 s each on 60 vCPUs (AMD EPYC, Intel Xeon).", "r²SCAN+rVV10 relaxation of a slab in our DFT code (48 atoms): 33 s on 16 vCPUs (AMD EPYC).", "r²SCAN+rVV10 single point of a slab in our DFT code, 2 runs (48 atoms): 42 to 84 s each on 16 vCPUs (AMD EPYC, Intel Xeon).", "r²SCAN+rVV10 single point of a slab in our DFT code, 2 runs (90 atoms): 1,268 to 1,560 s each on 16 vCPUs (AMD EPYC)."]}